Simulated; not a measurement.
{"step": "CHCOH* → CHCO* + H*", "face": "Co(0001)", "about": "Part of a network of reactions for the thermal atomic layer deposition of Co on itself. The slab was cut from the crystal at rev-vdW-DF2's lattice (a = 2.478, c = 4.003 Å), and is 6.0 Å thick, with its lowest 50% of atoms held. It's a magnet in rev-vdW-DF2, with up to 1.7 μB on an atom, and the learned potentials that proposed its structures take no spin. In rev-vdW-DF2's tests of this slab with Cl, CO and an adatom, a finer k-mesh than the energies' moved an energy of adsorption by up to 0.02 eV (1.2%), a wider cell (where the site was the same) by 0.01 eV (0.7%), and more held layers by 0.02 eV (0.9%), where the percentages are of those energies' mean size. r²SCAN+rVV10 makes the clean slab a stronger magnet than rev-vdW-DF2 does (1.80 μB an atom against 1.67), and can stand apart on it: counted from CH₄ and H₂, it puts a C atom 0.67 eV higher, against at most 0.13 on the pure metals without spin.", "method": "Plane-wave PAW DFT in our DFT code. rev-vdW-DF2 made the structures and vibrations, from starts that learned potentials proposed, and r²SCAN+rVV10, optB88-vdW and RPBE are single points on those structures. optB88-vdW is close kin to rev-vdW-DF2, so their agreement shows little, and RPBE has no dispersion, so it binds large fragments too weakly. A star marks what is adsorbed. Each fragment is alone in its cell on a clean face, where a film that grows is crowded and rough. Energies are electronic, with no zero-point energy unless they say so. The slab is Co64, with its lowest 32 atoms held, in a cell of 0.85 nm² by 22.5 Å, with a dipole correction. Its k-mesh is 2×2 shifted for structures and 3×3 shifted for energies, which are extrapolated from a Gaussian smearing of 0.2 eV. Each energy had a search for lower electronic states. rev-vdW-DF2's also tested for a magnet, and the other methods have spin only where it found one. Wavenumbers are with the slab held still, so by the reduced mass the stretch of a bond to one of its atoms is too low, by up to about half where that atom is much the lighter. Reactants and products are each at their lowest found, and apart, from runs that aren't among those timed here. Free molecules and solids were relaxed in rev-vdW-DF2 too, in cells and meshes of their own, and each method has one cutoff for them and the slab. Atoms count as bonded within 1.22 times the sum of their covalent radii plus 0.1 Å, and hollows of different stacking aren't told apart.", "search": "The learned potential PET-MAD began 18 scans and 40 guesses with the bonds half made, and refined the lowest, which it also tried at 24 other places. Another learned potential climbed from 32 copies of the lowest tops. DFT tried 1 of the lowest paths, and a lower one may exist. Moves between sites and conformers are taken to be faster than the step. One calculator jumped between all these structures, which is the likely cause of any warning on its trajectory's energy.", "known_errors": ["Against 15 barriers of small molecules on Ru, Rh, Ir and NiAl, derived from measurements (three are those of functionals that match molecular beams, one of them RPBE), the mean absolute error was 0.41 eV (46% of the mean size) in rev-vdW-DF2, 0.50 (55%) in r²SCAN+rVV10, 0.35 (39%) in optB88-vdW and 0.16 (18%) in RPBE. On average rev-vdW-DF2 put the 7 from the gas 0.56 eV (77%) too low, the 5 splittings on the surface 0.29 eV (31%) too low and the 3 recombinations 0.28 eV (22%) too high. In rev-vdW-DF2, 29 differences between them of over 0.2 eV (0.87 on average) were 58% off, and 86% had the right sign. So rev-vdW-DF2 missed our pass mark (0.2 eV and 25%, with differences under 50% off and 85% right in sign). RPBE met it. Trends between faces are barely tested. No measured case had a halogen, a precursor or a large ligand, or was on Mo or a silicide.", "A random 162 steps were searched again on PET-MAD alone, about three times as hard and from another seed. In rev-vdW-DF2 its top was over 0.1 eV lower (about 14% of a typical barrier) in 24, and that much higher in 11. Only 10 of the lower ones were converged saddles that lead to the products, and those were at most 0.5 eV lower.", "As a test of the program alone, VASP made r²SCAN+rVV10 single points on the same structures for 1099 steps of smaller fragments without spin. Its barriers differed from our DFT code's by a mean 0.004 eV (0.6% of their mean size), and by at most 0.03."], "outcome": "The top is a saddle that was converged on DFT's forces, with a negative curvature along its mode. DFT relaxations from its two sides gave the structures before and after it. Those could stop at 0.05 eV/Å, so either may be a shelf and no true minimum.", "top_above_the_reactants_eV": {"rev-vdW-DF2": 0.94, "r²SCAN+rVV10": 0.99, "optB88-vdW": 0.98, "RPBE": 1.06, "range": "0.12 eV, 12% of their mean size (0.05 eV without RPBE)"}, "top_above_the_free_molecule_eV": {"rev-vdW-DF2": -2.38, "r²SCAN+rVV10": -2.47, "optB88-vdW": -2.18, "RPBE": -1.29, "range": "1.18 eV, 57% of their mean size (0.29 eV without RPBE)", "signs": "agree"}, "reaction_energy_eV": {"rev-vdW-DF2": -0.28, "r²SCAN+rVV10": -0.31, "optB88-vdW": -0.27, "RPBE": -0.18, "range": "0.13 eV, 50% of their mean size (0.04 eV without RPBE)", "signs": "agree"}, "rates": {"about": "By transition-state theory, at kT/h over the highest in free energy of the top and the two sides, with no tunnelling, diffusion or count of equivalent paths. Where two fragments meet, a constant is per site, and is to be multiplied by both coverages. The adsorbate's atoms vibrate harmonically on a rigid slab, with imaginary modes and those under 50 cm⁻¹ raised to that, which understates the entropy of what is loosely bound.", "°C": [200, 300, 400], "forward": {"rev-vdW-DF2_zero_point_change_to_the_top_eV": -0.21, "rev-vdW-DF2_prefactor_over_the_top_at_300_°C_per_s": "8.6e+12", "log10_rate_constant_per_s": {"rev-vdW-DF2": [5.1, 6.5, 7.5], "r²SCAN+rVV10": [4.6, 6.1, 7.2], "optB88-vdW": [4.6, 6.1, 7.2], "RPBE": [3.8, 5.5, 6.7], "range": [1.3, 1.0, 0.8], "range_without_RPBE": [0.5, 0.4, 0.3]}}, "backward": {"rev-vdW-DF2_zero_point_change_to_the_top_eV": -0.07, "rev-vdW-DF2_prefactor_over_the_top_at_300_°C_per_s": "1.3e+13", "log10_rate_constant_per_s": {"rev-vdW-DF2": [0.8, 3.0, 4.5], "r²SCAN+rVV10": [-0.1, 2.3, 3.9], "optB88-vdW": [0.4, 2.7, 4.3], "RPBE": [0.7, 2.9, 4.5], "range": [0.9, 0.7, 0.6], "range_without_RPBE": [0.9, 0.7, 0.6]}}, "from_the_gas": {"about": "Of an ideal gas that is trapped at every collision, and then either leaves or takes this step, on 15 sites a nm².", "collisions_per_site_and_s_at_10_Pa": [12000.0, 11000.0, 10000.0], "log10_chance_per_collision": {"rev-vdW-DF2": [0.0, 0.0, 0.0], "r²SCAN+rVV10": [0.0, 0.0, 0.0], "optB88-vdW": [0.0, 0.0, 0.0], "RPBE": [0.0, 0.0, 0.0], "range": [0.0, 0.0, 0.0], "range_without_RPBE": [0.0, 0.0, 0.0]}}}, "in_rev-vdW-DF2": {"apart": {"CHCOH*": "C to 3 Co (×2)", "CHCO*": "C to 3 Co (×2); O to 1 Co", "H*": "H to 3 Co"}, "along_the_path": {"before": {"eV_against_the_top_on_the_structures_mesh": -0.93, "parting_O4–H5_Å": 0.98, "bonded": "C to 3 Co (×2)"}, "top": {"eV_against_the_top_on_the_structures_mesh": 0.0, "parting_O4–H5_Å": 1.37, "bonded": "C to 3 Co (×2); H to 1 Co"}, "after": {"eV_against_the_top_on_the_structures_mesh": -0.97, "parting_O4–H5_Å": 2.49, "bonded": "C to 3 Co (×2); O to 1 Co; H to 3 Co"}}, "at_the_top": {"bonds_to_the_slab_Å": {"C1–Co(s)": [2.02, 2.04, 2.07], "C3–Co(s)": [1.95, 2.02, 2.12], "H5–Co(s)": [1.75]}, "own_bonds_Å": {"C1–H2": 1.1, "C1–C3": 1.4, "C3–O4": 1.31}, "bader_charge_e": -0.83, "bader_charges_e": {"C1": -0.41, "H2": 0.1, "C3": 0.3, "O4": -0.96, "H5": 0.14}, "work_function_eV": {"clean": 5.21, "with_it": 5.15}, "d_band_centre_of_the_bonded_atoms_when_clean_eV": -1.39, "moment_of_the_cell_μB": {"clean": 106.89, "with_it": 104.97}, "largest_move_of_a_slab_atom_Å": 0.1, "wavenumbers_cm-1": "1448i 123 189 248 277 341 405 498 583 721 907 996 1249 1398 3006", "structure_Å": "C1 0.00 0.00 1.48; H2 0.46 0.26 2.45; C3 -1.12 -0.83 1.40; O4 -1.94 -1.45 2.22; H5 -2.49 -2.42 1.41; Co(s) -1.24 0.80 0.07; Co(s) 0.10 -1.46 0.02; Co(s) 1.24 0.74 0.07; Co(s) -2.46 -1.38 0.00"}}, "notes": ["No barrier was sought between the gas and its adsorbed state."], "run_times": ["a search for a fragment's poses with the learned potential PET-MAD (69 atoms): 693 s on 16 vCPUs (Intel Xeon).", "a search for a step's saddles with the learned potential PET-MAD (69 atoms): 809 s on 16 vCPUs (AMD EPYC).", "rev-vdW-DF2 search for a saddle and its ends in our DFT code, with the learned potential PET-MAD choosing the steps (69 atoms): 542 s on 16 vCPUs (AMD EPYC).", "rev-vdW-DF2 relaxation of a slab in our DFT code (64 atoms): 82 s on 16 vCPUs (Intel Xeon).", "rev-vdW-DF2 single point on a slab in our DFT code, with a search for lower electronic states, 3 runs (64 to 69 atoms): 138 to 294 s each on 16 vCPUs (AMD EPYC, Intel Xeon).", "r²SCAN+rVV10 single point on a slab in our DFT code, with a search for lower electronic states, 2 runs (64 to 69 atoms): 241 to 266 s each on 16 vCPUs (AMD EPYC).", "optB88-vdW single point on a slab in our DFT code, with a search for lower electronic states, 2 runs (64 to 69 atoms): 196 to 277 s each on 16 vCPUs (AMD EPYC, Intel Xeon).", "RPBE single point on a slab in our DFT code, with a search for lower electronic states, 2 runs (64 to 69 atoms): 124 to 129 s each on 16 vCPUs (AMD EPYC).", "searches for saddles and their ends with a learned potential, and not DFT (69 atoms): 17 s on one shared H100.", "rev-vdW-DF2 force constants of an adsorbate by finite differences in our DFT code (69 atoms): 815 s on 16 vCPUs (Intel Xeon)."]}